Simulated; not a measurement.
{"material": "amorphous SiO₂/largely crystalline HfO₂ with an oxide layer of 50% Eu and 50% La", "family": "dipole layers between amorphous silica and largely crystalline hafnia", "design": {"dopant": "La", "codopant": "Eu", "share": 50}, "added_cations_1e14_per_cm2": {"Eu": 3.63, "La": 3.63}, "method": "Learned potentials made this structure. NEP89 quenched the two films, and PET-MAD relaxed them, and then, with every mass set to 25 u, melted the middle of the stack at 5000 K, held it at 3200 K for 4.5 ps, cooled it to 1400 K in 9 ps and then to 100 K, and relaxed it. r²SCAN in VASP at 420 eV (PAW, Γ point, dipole correction) then relaxed it for up to 12 steps, towards 0.12 eV/Å. Atoms tagged 0 stayed where the potentials put them, and those tagged 2 moved as one body. A threshold shift is the vacuum step of a blank, which is the same stack with a layer of HfO₂, less this stack's. The learned potential is poor for open 4f shells, so it melted Y in place of Eu, and only the DFT relaxation tells the two apart. There Eu is trivalent, with its 4f electrons held in the core, so their levels are left out of the gap. Our DFT code has no PAW file of Eu, Gd or Yb with 4f in the core, so VASP calculated these cells. The undoped ones are our DFT code's.", "check_against_measurements": "This method missed its check: for six elements, differences between mean shifts were 0.32 V off, where 0.25 was allowed and predicting no change gives 0.44. That supports a large change's direction, and not its size. The other quantities are unchecked. No measured shift was compared for Eu.", "limits": "There is no silicon channel, gate metal or fixed charge, and the layer was put at the interface by hand. The potentials have no explicit long-range electrostatics. PET-MAD's energies favour large dipoles more than r²SCAN's do, so it probably exaggerates differences between layers. The slab's free faces can set its gap. The melt's height is fixed by an assumed volume for each oxide, which the added thickness mostly repeats.", "note": "This is one small glass. Its step scatters from glass to glass by 0.6 to 1.2 V, depending on the layer, so only the mean of many is a prediction. A state's shares are of its weight inside VASP's PAW spheres, and another division would give other shares.", "zero_of_the_shifts": "The blank only adds HfO₂ to HfO₂, which should shift nothing, yet its vacuum step lies 0.26 ± 0.05 V from that of the stack with no layer, for an unknown cause. So the zero of these shifts is unsure by about that much, and those from the blank were mostly more negative than the measured ones.", "threshold_shift_of_all_cells_V": {"mean": -0.536, "standard_error": 0.068, "cells": 127, "mean_from_the_stack_with_no_layer": -0.275}, "r2SCAN": {"vacuum_step_hafnia_less_silica_eV": -1.223, "slab_gap_eV": 4.467, "highest_filled_state_shares": {"Si": 0.0, "O": 0.89, "Hf": 0.05, "Eu": 0.05, "La": 0.02}, "lowest_empty_state_shares": {"Si": 0.0, "O": 0.14, "Hf": 0.81, "Eu": 0.02, "La": 0.02}, "threshold_shift_V": -0.869, "largest_force_left_eV_per_angstrom": 0.137, "dopants": {"Eu": {"effective_coordination_number": 5.25, "oxygen_bond_angstrom": 2.298, "share_of_its_oxygens_on_Si": 0.33, "share_of_its_oxygens_on_Hf": 0.56}, "La": {"effective_coordination_number": 5.32, "oxygen_bond_angstrom": 2.395, "share_of_its_oxygens_on_Si": 0.37, "share_of_its_oxygens_on_Hf": 0.53}}, "Si_O_Si_bridges": 43, "oxygens_on_one_Si": 10, "O_O_bonds": 0}, "structure_from_the_learned_potentials": {"cell_angstrom": [10.5, 10.5, 30.0], "elements": "Si O Si Si Si O O O O Si O O Si O O O O O Si O O Si O O Si Si O Si O Si O O O O Si O O Si O Si O O O Si Si O Si Si Si O Si O O O Si O O O O O O O O Si O O O O O Si O O O Hf Hf Hf Hf Hf Hf O Hf O Hf O O O O O Hf Hf O O O O Hf O O O Hf O O O O O Hf O O O O Hf Hf Hf Hf O O O O O O O O Hf O Hf O O O Hf O O O O Hf O O O O Hf O Hf O O Hf O O O O Eu Eu O La O O O La O O O O O La La Eu Eu", "tags": "11110110001110111110001100100110001001000111100100111100011001000011011112122121111121212221122221111212121121221211221111211221112211222222122211111111111111111111", "positions_angstrom": [[0.003, 7.93, 11.562], [10.093, 9.532, 11.587], [5.201, 6.094, 11.921], [2.061, 6.974, 9.713], [8.864, 7.868, 6.629], [7.757, 0.098, 12.358], [1.293, 5.55, 9.942], [5.533, 2.681, 6.967], [7.373, 4.471, 6.327], [2.384, 2.802, 9.182], [7.318, 5.772, 15.528], [9.394, 4.249, 10.526], [3.4, 3.737, 16.007], [10.433, 10.126, 8.858], [4.036, 9.734, 10.523], [8.759, 0.905, 10.148], [0.189, 5.475, 15.851], [3.342, 1.744, 9.975], [8.31, 7.495, 9.674], [9.747, 3.645, 5.678], [7.304, 3.575, 8.771], [9.928, 2.061, 6.058], [6.478, 5.646, 12.837], [9.764, 7.285, 12.842], [4.35, 5.27, 9.087], [6.373, 3.944, 7.477], [3.246, 8.633, 12.924], [0.784, 9.171, 7.845], [3.167, 4.187, 8.967], [1.55, 6.355, 15.908], [0.742, 4.324, 12.324], [6.188, 0.344, 5.948], [8.029, 0.079, 7.793], [1.421, 7.861, 8.531], [0.517, 4.359, 10.744], [2.064, 2.247, 7.719], [4.922, 0.519, 8.301], [6.291, 0.828, 12.28], [10.311, 8.581, 6.708], [8.949, 4.845, 6.459], [3.718, 6.763, 9.166], [3.822, 6.028, 12.823], [9.808, 7.311, 10.205], [8.434, 4.654, 9.305], [4.534, 0.657, 9.863], [1.906, 10.106, 7.162], [2.13, 1.106, 6.586], [8.642, 10.089, 11.122], [5.07, 1.144, 6.8], [5.334, 5.141, 7.818], [4.467, 9.068, 11.947], [5.39, 7.723, 11.689], [5.831, 1.112, 10.728], [7.636, 6.01, 9.8], [7.746, 10.481, 6.188], [3.649, 1.097, 6.002], [9.071, 6.394, 5.954], [5.057, 5.169, 10.587], [6.333, 2.15, 13.131], [9.815, 1.931, 7.687], [0.899, 1.515, 5.587], [5.245, 10.191, 12.817], [9.45, 4.824, 8.016], [9.256, 0.728, 8.626], [8.181, 7.773, 8.114], [7.981, 8.925, 5.748], [3.868, 3.344, 17.511], [7.782, 8.819, 10.474], [8.751, 1.072, 5.47], [3.252, 7.24, 13.772], [1.603, 7.722, 11.136], [1.075, 2.987, 10.072], [5.586, 0.378, 16.789], [7.058, 9.132, 24.1], [7.134, 9.547, 16.77], [8.808, 6.548, 23.001], [5.306, 1.296, 22.999], [3.586, 4.888, 20.404], [5.306, 6.545, 23.003], [7.036, 8.777, 15.008], [7.048, 4.86, 20.295], [7.287, 0.905, 18.851], [8.788, 2.239, 19.187], [4.768, 3.963, 15.173], [1.805, 10.427, 24.47], [8.808, 3.723, 20.604], [0.061, 5.139, 22.522], [1.771, 6.244, 20.814], [0.057, 9.134, 24.101], [1.806, 6.546, 23.006], [0.053, 10.388, 22.517], [3.672, 6.227, 18.887], [1.759, 0.998, 20.819], [3.555, 10.383, 22.515], [0.057, 3.882, 24.103], [7.058, 2.409, 22.711], [1.804, 2.732, 24.527], [5.388, 6.261, 20.864], [8.806, 7.609, 19.234], [3.498, 8.746, 18.867], [8.751, 6.249, 20.835], [8.808, 7.983, 24.528], [1.841, 8.954, 20.678], [5.306, 10.424, 24.472], [7.064, 10.216, 20.471], [0.058, 7.665, 22.711], [10.191, 3.52, 18.397], [8.776, 0.2, 16.464], [8.805, 10.425, 24.476], [5.306, 7.685, 19.317], [8.808, 1.297, 23.001], [3.557, 9.132, 24.099], [10.299, 9.751, 17.164], [1.806, 7.986, 24.53], [5.331, 1.041, 20.786], [4.19, 7.514, 15.057], [7.059, 10.382, 22.515], [3.556, 7.658, 22.714], [5.267, 9.061, 20.718], [2.154, 2.819, 15.587], [5.447, 8.127, 17.29], [3.51, 10.259, 20.403], [0.056, 2.416, 22.708], [0.14, 10.152, 20.493], [8.859, 9.036, 20.685], [7.058, 7.659, 22.712], [8.804, 5.174, 24.473], [1.855, 7.51, 19.183], [7.08, 8.807, 18.965], [10.415, 6.174, 18.844], [5.307, 2.732, 24.525], [3.553, 5.131, 22.519], [0.079, 4.815, 20.299], [8.852, 1.063, 20.902], [7.054, 5.133, 22.517], [3.556, 2.409, 22.712], [5.305, 5.174, 24.475], [3.555, 3.881, 24.103], [8.808, 2.733, 24.529], [1.804, 1.298, 22.997], [5.242, 3.807, 20.086], [5.307, 7.984, 24.526], [7.057, 3.88, 24.101], [1.806, 5.175, 24.482], [1.781, 6.901, 14.378], [1.909, 3.831, 19.991], [2.792, 5.288, 16.175], [5.417, 2.036, 18.547], [6.748, 3.854, 14.214], [7.095, 6.226, 18.76], [3.702, 9.61, 16.508], [10.279, 0.729, 18.711], [3.547, 0.85, 18.706], [1.67, 7.546, 17.003], [0.28, 3.57, 14.307], [0.156, 8.725, 18.934], [7.38, 3.576, 18.425], [8.893, 8.122, 17.189], [8.74, 3.548, 15.214], [1.516, 0.044, 16.62], [5.231, 6.052, 16.53], [1.726, 2.145, 18.148], [8.844, 4.945, 16.986], [7.818, 7.245, 13.882]]}, "structure_after_r2SCAN": {"cell_angstrom": [10.5, 10.5, 30.0], "elements": "Si O Si Si Si O O O O Si O O Si O O O O O Si O O Si O O Si Si O Si O Si O O O O Si O O Si O Si O O O Si Si O Si Si Si O Si O O O Si O O O O O O O O Si O O O O O Si O O O Hf Hf Hf Hf Hf Hf O Hf O Hf O O O O O Hf Hf O O O O Hf O O O Hf O O O O O Hf O O O O Hf Hf Hf Hf O O O O O O O O Hf O Hf O O O Hf O O O O Hf O O O O Hf O Hf O O Hf O O O O Eu Eu O La O O O La O O O O O La La Eu Eu", "tags": "11110110001110111110001100100110001001000111100100111100011001000011011112122121111121212221122221111212121121221211221111211221112211222222122211111111111111111111", "positions_angstrom": [[0.114, 7.996, 11.532], [10.18, 9.598, 11.552], [5.307, 6.069, 11.88], [2.084, 6.973, 9.698], [8.864, 7.868, 6.629], [7.854, 0.156, 12.359], [1.304, 5.564, 9.98], [5.533, 2.681, 6.967], [7.373, 4.471, 6.327], [2.384, 2.802, 9.182], [7.63, 5.846, 15.402], [9.402, 4.256, 10.538], [3.791, 3.778, 16.036], [10.433, 10.126, 8.858], [4.104, 9.738, 10.485], [8.79, 0.95, 10.144], [0.603, 5.392, 15.884], [3.357, 1.754, 9.979], [8.352, 7.515, 9.678], [9.747, 3.645, 5.678], [7.304, 3.575, 8.771], [9.928, 2.061, 6.058], [6.612, 5.634, 12.743], [9.958, 7.376, 12.85], [4.35, 5.27, 9.087], [6.373, 3.944, 7.477], [3.35, 8.626, 12.841], [0.784, 9.171, 7.845], [3.167, 4.187, 8.967], [1.898, 6.351, 15.901], [0.779, 4.302, 12.343], [6.188, 0.344, 5.948], [8.029, 0.079, 7.793], [1.421, 7.861, 8.531], [0.53, 4.357, 10.77], [2.064, 2.247, 7.719], [4.922, 0.519, 8.301], [6.359, 0.833, 12.262], [10.311, 8.581, 6.708], [8.949, 4.845, 6.459], [3.718, 6.763, 9.166], [3.961, 6.024, 12.828], [9.853, 7.355, 10.214], [8.443, 4.652, 9.314], [4.565, 0.682, 9.862], [1.906, 10.106, 7.162], [2.13, 1.106, 6.586], [8.715, 10.132, 11.116], [5.07, 1.144, 6.8], [5.334, 5.141, 7.818], [4.574, 9.046, 11.875], [5.484, 7.697, 11.605], [5.872, 1.128, 10.717], [7.677, 6.03, 9.813], [7.746, 10.481, 6.188], [3.649, 1.097, 6.002], [9.071, 6.394, 5.954], [5.092, 5.149, 10.557], [6.337, 2.138, 13.129], [9.815, 1.931, 7.687], [0.899, 1.515, 5.587], [5.377, 10.132, 12.767], [9.45, 4.824, 8.016], [9.256, 0.728, 8.626], [8.181, 7.773, 8.114], [7.981, 8.925, 5.748], [4.176, 3.496, 17.592], [7.847, 8.848, 10.495], [8.751, 1.072, 5.47], [3.451, 7.285, 13.749], [1.689, 7.782, 11.089], [1.069, 2.992, 10.06], [5.99, 0.463, 16.722], [7.471, 9.2, 23.999], [7.525, 9.642, 16.742], [9.221, 6.616, 22.9], [5.719, 1.365, 22.898], [3.999, 4.965, 20.311], [5.719, 6.614, 22.901], [7.329, 8.915, 14.986], [7.461, 4.933, 20.234], [7.74, 0.926, 18.765], [9.196, 2.305, 19.15], [5.204, 3.938, 15.265], [2.218, 10.495, 24.369], [9.208, 3.802, 20.561], [0.474, 5.208, 22.421], [2.192, 6.318, 20.733], [0.47, 9.203, 24.0], [2.219, 6.615, 22.905], [0.466, 10.457, 22.416], [4.093, 6.292, 18.801], [2.162, 1.064, 20.711], [3.968, 10.452, 22.414], [0.47, 3.951, 24.002], [7.471, 2.478, 22.61], [2.217, 2.801, 24.425], [5.8, 6.352, 20.783], [9.208, 7.678, 19.18], [3.895, 8.79, 18.819], [9.135, 6.332, 20.764], [9.221, 8.052, 24.427], [2.238, 9.028, 20.605], [5.719, 10.493, 24.37], [7.467, 10.271, 20.387], [0.471, 7.733, 22.61], [10.618, 3.562, 18.417], [9.169, 0.26, 16.389], [9.218, 10.494, 24.374], [5.698, 7.754, 19.251], [9.221, 1.365, 22.9], [3.97, 9.201, 23.998], [10.673, 9.811, 17.112], [2.22, 8.055, 24.428], [5.754, 1.11, 20.693], [4.489, 7.617, 14.944], [7.472, 10.451, 22.414], [3.969, 7.727, 22.612], [5.664, 9.139, 20.637], [2.582, 2.816, 15.614], [5.837, 8.22, 17.232], [3.909, 10.299, 20.32], [0.469, 2.485, 22.607], [0.542, 10.208, 20.41], [9.265, 9.117, 20.603], [7.471, 7.728, 22.611], [9.217, 5.243, 24.372], [2.252, 7.571, 19.122], [7.469, 8.844, 18.928], [10.792, 6.232, 18.8], [5.72, 2.801, 24.424], [3.966, 5.2, 22.418], [0.486, 4.864, 20.228], [9.26, 1.136, 20.829], [7.467, 5.202, 22.416], [3.969, 2.478, 22.611], [5.718, 5.242, 24.374], [3.968, 3.95, 24.002], [9.221, 2.802, 24.427], [2.217, 1.367, 22.896], [5.665, 3.904, 20.07], [5.72, 8.052, 24.425], [7.47, 3.949, 24.0], [2.22, 5.244, 24.381], [2.003, 6.983, 14.398], [2.322, 3.913, 19.958], [3.205, 5.339, 16.027], [5.83, 2.12, 18.492], [7.109, 3.836, 14.135], [7.509, 6.272, 18.669], [4.095, 9.72, 16.464], [10.659, 0.778, 18.644], [3.947, 0.862, 18.618], [2.047, 7.524, 17.002], [0.641, 3.472, 14.373], [0.554, 8.775, 18.876], [7.793, 3.63, 18.412], [9.265, 8.193, 17.145], [9.09, 3.551, 15.226], [1.888, 0.054, 16.566], [5.571, 6.176, 16.419], [2.124, 2.192, 18.182], [9.156, 5.064, 16.959], [7.942, 7.358, 13.731]]}, "run_times": ["melt and quench of 2 cells with the learned potential PET-MAD, 64 runs (164 atoms): 2,066 to 4,894 s each on 4 vCPUs (AMD EPYC, Intel Xeon).", "r²SCAN relaxation in VASP, 127 runs (164 atoms): 2,316 to 6,812 s each on 16 vCPUs (AMD EPYC, Intel Xeon).", "HSE06 single point in VASP, 4 runs (164 atoms): 1,960 to 2,099 s each on 16 vCPUs (AMD EPYC)."]}